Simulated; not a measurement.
{"formula": "SbSBr", "space_group": "Pnma", "property": "relaxed structure and ground state", "method": {"name": "revPBE+D3", "program": "dft", "in_general": "The crystal is relaxed with density functional theory in a plane-wave PAW code, using revPBE+D3, with spin. That is revPBE, a GGA functional, with the D3(BJ) correction for dispersion forces. DFT starts from a learned potential's guess (PET-MAD or PET-OMat) where that lies near the starting structure, and from the starting structure too where the guess goes far. A few collinear magnetic orders are tried wherever a moment survives, and the relaxation keeps the starting symmetry unless such an order lowers it. All this is at 0 K, for perfectly ordered crystals, without zero-point energy, spin–orbit coupling or a Hubbard U."}, "values": {"volume_Å3_per_atom": 25.23, "density_g_per_cm3": 5.13, "formation_energy_eV_per_atom": -0.498, "band_gap_eV": 1.66, "least_direct_gap_eV": 1.87, "magnetic_order": "none"}, "structure": {"cell": {"a": 8.098, "b": 3.914, "c": 9.551}, "sites": [["Sb", "4c", 0.1323, 0.25, 0.1325], ["S", "4c", 0.3361, 0.25, 0.4469], ["Br", "4c", 0.0089, 0.25, 0.6709]], "relaxed_in": "revPBE+D3", "starting_structure": "a measured one from the Crystallography Open Database", "before_relaxation": {"space_group": "Pnma", "cell": {"a": 8.178, "b": 3.934, "c": 9.7}, "sites": [["Sb", "4c", 0.1231, 0.25, 0.1321], ["S", "4c", 0.337, 0.25, 0.4518], ["Br", "4c", 0.0132, 0.25, 0.6768]]}}, "measured": ["Measured at an unlisted temperature: a = 8.178 Å, b = 3.934 Å and c = 9.700 Å (Inushima, Journal of Physics and Chemistry of Solids 60, 587, 1999; COD 1521208). The relaxed volume is 3.0% smaller. In the measured cell, the relaxed fractional coordinates put every atom within 0.08 Å of its measured place."], "notes_on_the_results": {"notes": ["Relaxed SbSBr: space group Pnma, 12 atoms in the primitive cell, 25.23 Å³ per atom, 5.13 g/cm³", "Neighbours: Sb has 3 S (1 at 2.52 and 2 at 2.65 Å) and 4 Br (2 at 2.94 and 2 at 3.52 Å) [1 more S at 3.43 Å]. S has 3 Sb (1 at 2.52 and 2 at 2.65 Å). Br has 4 Sb (2 at 2.94 and 2 at 3.52 Å, the nearest two 83° apart). The shortest Sb–Sb distance is 3.85 Å.", "The strongest bonds, judged by their lengths, form chains, and the shortest contact between those is S–Br at 3.41 Å.", "Formation energy: −0.498 eV per atom, from rhombohedral Sb (space group R-3m), orthorhombic S₈ (space group Fddd) and solid Br₂ (space group Cmce).", "Magnetism: no moments survive from a start with parallel spins.", "Band gap (revPBE+D3): 1.66 eV, indirect, from a point near k = (0, 0.21, 0) to a point near k = (0.25, 0, 0.33). The least direct gap is 1.87 eV, at a point near k = (0.2, 0, 0.35). Here k is in the reciprocal axes of the conventional cell."]}, "run_times": {"this_calculation": ["revPBE+D3 single point (12 atoms, 36 k-points, spin-polarised): 46 s on 4 vCPUs (Intel Xeon).", "revPBE+D3 relaxation (12 atoms, 36 k-points, 9 steps): 72 s on 4 vCPUs (Intel Xeon).", "revPBE+D3 relaxation (12 atoms, 126 k-points, 2 steps): 6 s on 16 vCPUs (Intel Xeon).", "revPBE+D3 single point with band energies, 2 runs (12 atoms, 36 k-points): 15 s (bands at 18 k-points) and 74 s (bands at 66 k-points) on 4 vCPUs (Intel Xeon).", "s-dftd3, D3 dispersion energies at several volumes (12 atoms): 1 s on 4 vCPUs (AMD EPYC).", "Together these used 15 vCPU-minutes."]}}